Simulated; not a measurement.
{"what": "Modifying a surface, as before an etch: added O, on bare Pt(111)", "coverage": "4 O atoms in the cell, which is 5.0 per nm², or 1/3 for each (1×1) cell of the unreconstructed face", "series": "The coverage changes, through 1, 3, 4, 6, 9, 12, 18 and 24 in the cell.", "method": "Plane-wave PAW DFT in our DFT code, with a smooth cutoff centred on 570 eV, a shifted 4×4 mesh, a dipole correction, and Gaussian smearing of 0.2 eV, extrapolated to zero. Slabs and gases were relaxed in r²SCAN+rVV10. RPBE and rev-vdW-DF2 are single points on the r²SCAN+rVV10 structures and lattice, and of those only rev-vdW-DF2 has dispersion. The cell keeps the untreated lattice, so a modified layer can be strained. Energies have no zero-point, thermal or spin–orbit terms, and none is a barrier. Each slab's energy had a search for lower electronic states, spin-polarised ones included. Each gas is the lowest of a few shapes, in each functional's own lowest spin, which needn't be the measured ground state.", "starting_surface": "Pt₆₀, over 80.1 Å². The slab was cut from the bulk crystal, with 5 atomic layers. The lowest 2 are held at the bulk's places.", "search": "Basin hopping with short anneals, on the learned potentials PET-MAD-XS and PET-MAD-S (1.6), which have no spin, tried 7,843 structures, with the added atoms on the surface, in its bonds and beneath it. The lowest structures on like materials were also tried here, first on a learned potential. The surface's own atoms could move, but none was added or lost. A structure didn't count if a molecule had come off, if two like added atoms had bonded, if one lay among the held atoms, or if it stood over 6 Å above the starting top. DFT calculated 16 of them and relaxed 7, with PET-MAD-S choosing the optimiser's steps. The lowest in this cell needn't be the real surface's form, nor one that it can reach.", "known_errors": "This kind's check against measurements passed for structures, and missed for energies and levels. In r²SCAN+rVV10, 25 bond lengths of adatoms on metals, Si and Ge were off by a mean 1.3% (0.03 Å), and the commonest site was right in all 30 layers, though for I on Ni(100) the lowest structure was a rebuilt one, and not the measured overlayer. It overbound H, O, Cl and I on metals by a mean 12% of the bond to the free atom (0.41 eV in 14 cases, against a mark of 8%), and by 28% in the four with a halogen. On those 14, rev-vdW-DF2 erred by 12% and RPBE by 5%. They take the lowest calculated coverage, which can be below the measured one. In r²SCAN+rVV10, eight changes of a work function, ionisation energy or electron affinity were off by a mean 38% (0.51 eV, against a mark of 25%), and 11 of 12 measured signs were right. The largest error was 87% (2.6 eV), for O on diamond, where the search found a rebuilt layer that the real surface needn't have. Against nine measured enthalpies of reactions among main-group gases, the bare electronic energies were off by a mean 2% (0.16 eV) in r²SCAN+rVV10, 8% in RPBE, 5% in rev-vdW-DF2 and 2% in HSE06. Against four of tungsten's fluorides, which also lack spin–orbit coupling, r²SCAN+rVV10 overbound by a mean 7% (0.9 eV). Removal energies haven't been checked against measurements, and aren't etch rates. They can jump by several eV between coverages, with how well the hole heals. Of about 1,600 whose remaining atoms another calculation also reached, a fifth were over 10% lower with the rest in its lowest known form. RPBE's removal energies can be far below the others'. In one test each on Si, TiN and HfO₂, relaxing the slabs in RPBE at its own volume raised them by 1, 5 and 19% (up to 0.65 eV), which closed under a fifth of that difference. A second search, twice as hard and from another seed, ended over 0.05 eV a cell above or below the first in 3 of 78 plain overlayers, and in 33 of 76 rebuilt layers. Those 33 differed by a median 3% of the mean reaction energy (0.04 eV), and four by over 10%. On the same structures and one k-point, VASP differed from our DFT code by a mean 0.7% in both 173 reaction energies (0.01 eV) and 100 removal energies (0.03 eV).", "doubts": ["Some of these results are doubtful; see the notes after them."], "lowest_structure_in_r²SCAN+rVV10": "The added atoms lie on the surface, and break none of its back bonds.", "reaction_energies_eV (negative is downhill)": [{"reaction": "1/2 O₂(g) → O(surface)", "mean_from_the_starting_surface": {"r²SCAN+rVV10": -1.22, "RPBE": -0.63, "rev-vdW-DF2": -1.13}, "methods_on_its_sign": "they agree", "mean_from_3_to_4_in_the_cell": {"r²SCAN+rVV10": -0.83, "RPBE": -0.1, "rev-vdW-DF2": -0.67}}, {"reaction": "O(g) → O(surface)", "mean_from_the_starting_surface": {"r²SCAN+rVV10": -4.05, "RPBE": -3.52, "rev-vdW-DF2": -4.21}, "methods_on_its_sign": "they agree"}, {"reaction": "H₂O(g) → O(surface) + H₂(g)", "mean_from_the_starting_surface": {"r²SCAN+rVV10": 1.26, "RPBE": 1.74, "rev-vdW-DF2": 1.29}, "methods_on_its_sign": "they agree"}], "taking_off_an_atom": {"about": "The energy to take one atom of the surface into the gas, alone or with ligands from within 5 Å. PET-MAD-S ranked up to 12 unlike atoms that have enough within that reach, mostly with only their own and the nearest others, and DFT relaxed what the easiest of those left behind. That had no further search, so each value is an upper bound on its reaction's energy in this cell. A lone atom was taken from a modified site. Bonds and moves are net changes, since a like atom can drop into the hole. Only these products were tried.", "from_this_surface": [{"leaves_as": "Pt(g)", "its_unpaired_electrons_in_r²SCAN+rVV10": 2, "energy_eV": {"r²SCAN+rVV10": 6.77, "RPBE": 4.92, "rev-vdW-DF2": 6.32}, "methods_on_the_sign": "they agree", "bonds_cut": {"Pt–Pt": 9, "Pt–O": 2}, "atoms_tried": 3, "largest_move_of_the_rest_Å": 0.13}, {"leaves_as": "PtO₂(g)", "its_unpaired_electrons_in_r²SCAN+rVV10": 0, "energy_eV": {"r²SCAN+rVV10": 5.1, "RPBE": 2.41, "rev-vdW-DF2": 4.12}, "methods_on_the_sign": "they agree", "bonds_cut": {"Pt–Pt": 9, "Pt–O": 5}, "its_ligands": "It had 1 of its 2 ligands, and took 1 from other atoms.", "atoms_tried": 4, "largest_move_of_the_rest_Å": 0.21}], "from_the_starting_surface": [{"leaves_as": "Pt(g)", "its_unpaired_electrons_in_r²SCAN+rVV10": 2, "energy_eV": {"r²SCAN+rVV10": 7.4, "RPBE": 5.82, "rev-vdW-DF2": 7.03}, "methods_on_the_sign": "they agree", "bonds_cut": {"Pt–Pt": 9}, "atoms_tried": 1, "largest_move_of_the_rest_Å": 0.11, "doubts": ["Some of these results are doubtful; see the notes after them."], "notes_on_the_results": {"doubts": ["It's magnetic in r²SCAN+rVV10 (11.0 μB over all atoms) but hardly or not at all in RPBE, so that may be r²SCAN's known excess of magnetism."]}}]}, "the_modified_layer": {"about": "All in r²SCAN+rVV10, as means over each group. For the surface's own atoms, two numbers are the values before and after the modification. Bonds are judged by distance. A back bond joins two of the starting surface's atoms, other than H and terminal groups, and counts as broken once it's 25% longer or another atom has gone into it. ICOHP (more negative for a stronger covalent bond, and not a bond energy) and the bond order ICOBI come from our DFT code's own, still provisional projection, and compare only between bonds of the same elements. Bader's charges are left out where their basins are in doubt. Löwdin's depend on the projection, and show only trends.", "added_atoms": [{"atoms": "4 O, bonded to 3 Pt, in an fcc hollow", "height_over_those_Å": 1.14, "Bader_charge_e": -0.73, "Löwdin_charge_e": -0.64, "O–Pt": {"length_Å": 2.021, "ICOHP_eV": -3.16, "ICOBI": 0.42}}], "lowest_and_highest_added_atom_over_the_starting_top_Å": [1.22, 1.22], "mean_distance_to_the_nearest_like_added_atom_Å": {"O": 2.95}, "the_surface's_atoms": [{"atoms": "8 Pt, bonded to 1 O of the added atoms", "rise_Å": 0.04, "Bader_charge_e": [-0.05, 0.24], "change_of_Löwdin_charge_e": 0.26, "size_of_the_Hirshfeld_moment_μB": [0.18, 0], "back_bonds_an_atom": {"before": 9.0, "kept": 9.0}, "kept_back_bonds": {"to": "Pt", "length_Å": [2.782, 2.786], "ICOHP_eV": [-1.08, -0.98], "ICOBI": [0.184, 0.168]}}, {"atoms": "2 Pt, bonded to 2 O of the added atoms", "rise_Å": 0.17, "Bader_charge_e": [-0.06, 0.5], "change_of_Löwdin_charge_e": 0.49, "size_of_the_Hirshfeld_moment_μB": [0.18, 0], "back_bonds_an_atom": {"before": 9.0, "kept": 9.0}, "kept_back_bonds": {"to": "Pt", "length_Å": [2.782, 2.837], "ICOHP_eV": [-1.08, -0.81], "ICOBI": [0.184, 0.148]}}], "broken_back_bonds_in_the_cell": 0, "the_cell's_net_and_summed_absolute_moments_μB": {"before": [14.55, 14.5]}}, "levels_eV": {"work_function_before_and_after": {"r²SCAN+rVV10": [5.79, 6.06], "RPBE": [5.5, 5.69], "rev-vdW-DF2": [5.93, 6.12]}, "its_change": {"r²SCAN+rVV10": 0.27, "RPBE": 0.19, "rev-vdW-DF2": 0.19}}, "other_structures": {"others_that_r²SCAN+rVV10_relaxed_to_within_0.01_to_0.2_eV_a_cell": 1, "some_with_other_sites_or_bonds (which needn't be the next lowest)": [{"r²SCAN+rVV10_energy_above_this_one_eV_a_cell": 0.56, "added_atoms": "3 O bonded to 3 Pt; 1 O bonded to 4 Pt, with at least one of those over 0.6 Å above it. Broken bonds of the surface's own: 3."}]}, "structure": {"about": "Relaxed in r²SCAN+rVV10, in Cartesian Å, and without its 36 deepest atoms.", "cell": [[9.615, 0.0, 0.0], [-4.807, 8.327, 0.0], [0.0, 0.0, 29.0]], "added": ["O 0.08 0.03 12.27", "O -2.33 4.20 12.27", "O 2.33 6.89 12.27", "O 4.73 2.73 12.27"], "others": ["Pt 4.08 6.82 11.21", "Pt 6.48 2.65 11.21", "Pt -0.68 4.14 11.12", "Pt -3.08 8.30 11.12", "Pt 1.56 5.43 11.12", "Pt 3.96 1.27 11.12", "Pt 1.58 8.31 11.06", "Pt 3.99 4.15 11.06", "Pt -3.19 5.56 11.06", "Pt -0.78 1.39 11.06", "Pt -0.76 6.86 11.01", "Pt 1.64 2.70 11.01", "Pt 5.65 1.35 8.85", "Pt 3.24 5.51 8.85", "Pt 5.62 6.88 8.85", "Pt 8.02 2.72 8.85", "Pt 3.20 0.01 8.82", "Pt 0.79 4.17 8.82", "Pt 3.24 8.26 8.77", "Pt 5.64 4.10 8.77", "Pt 0.80 1.36 8.73", "Pt -1.60 5.53 8.73", "Pt 0.82 6.93 8.73", "Pt 3.22 2.76 8.73"]}, "second_code": {"method": "r²SCAN+rVV10 single points on the same structures, in our DFT code and in VASP (600 eV), in eV. Both use one k-point, so they compare the codes and aren't converged values.", "1/2 O₂(g) → O(surface)": {"our DFT code": -1.27, "VASP": -1.25}}, "notes_on_the_results": {"doubts": ["Of the starting surface: It's magnetic in r²SCAN+rVV10 (14.5 μB over all atoms) but hardly or not at all in RPBE, so that may be r²SCAN's known excess of magnetism."]}, "run_times": ["r²SCAN+rVV10 relaxation of the starting surface in our DFT code, with other functionals' single points (60 atoms): 2,117 s on 16 vCPUs (AMD EPYC).", "r²SCAN+rVV10 relaxations of a gas in our DFT code, with other functionals' single points, 6 runs (1 to 3 atoms): 29 to 1,999 s each on 8 vCPUs (AMD EPYC).", "relaxations with the treatment undone, on the learned potential PET-MAD-S (1.6): 34 s on 32 vCPUs (AMD EPYC).", "r²SCAN+rVV10 relaxations of the surfaces that products leave behind, in our DFT code, with other functionals' single points, 2 runs (59 to 63 atoms): 1,170 to 2,481 s each on 32 vCPUs (AMD EPYC).", "basin hopping on the learned potentials PET-MAD-XS and PET-MAD-S (1.6), 2 runs (64 atoms): 622 to 786 s each on 16 vCPUs (AMD EPYC).", "r²SCAN+rVV10 relaxations of a coverage's candidates in our DFT code, with other functionals' single points (64 atoms): 8,830 s on 32 vCPUs (AMD EPYC).", "relaxations with a learned potential, and not DFT (64 atoms): 1 s on one shared H100.", "single point with r²SCAN+rVV10 in our DFT code, 2 runs (60 to 64 atoms): 421 to 929 s each on 16 vCPUs (AMD EPYC)."]}